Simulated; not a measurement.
{"formula": "NpOI", "space_group": "P4/nmm", "property": "one free layer's structure and bands, and the energy to peel it off the crystal", "method": {"name": "r²SCAN+rVV10, with HSE06 for the gap that is marked so", "program": "dft", "known_error": "Layers with moments or a Hubbard U are all but untested against measurement, and in our tests of r²SCAN+rVV10 on others its exfoliation energies lay within the wide scatter of measurements for three crystals and 35% under the one measurement for a fourth, the gaps of 11 monolayers were on average a fifth narrower than tunnelling spectra give on a substrate (which itself narrows them), and the ionisation energies of three dichalcogenides were within 0.15 eV of the usual values on a substrate, so that with the narrow gaps their affinities came out 0.4 to 0.6 eV too large, while wide-gap BN's ionisation energy was 1.5 eV too small. Those tests were all without HSE06."}, "notes": ["Energies are for each Å² that the layer has in the crystal.", "The gap is called direct or indirect in the zone of the layer's magnetic cell.", "Here k is in the reciprocal vectors of the layer's cell.", "The f electrons may fill other orbitals in each run in HSE06 or with spin–orbit coupling, which isn't checked, so those gaps are less sure.", "The layer's other figures leave out spin–orbit coupling.", "The free layer keeps the order of spins that it has within the crystal, and no other was tried.", "The shortest contact between the crystal's layers is I–I.", "The layer was relaxed with about 14 Å of vacuum between its images, keeping its symmetry, and wasn't tested for distortions or unstable vibrations. Its cell is converged to about 0.3% by its stress, with any steps made between relaxations in fixed cells.", "The space group and the ground state are the bulk crystal's, as are the sizes of the errors in the later notes, though their warnings about the method hold for the layer too.", "The remaining notes are on the crystal's structure and ground state.", "A partly filled 5f shell has several states in r²SCAN, and a calculation can end in one that is up to 0.1 eV per atom above the lowest, with another gap and another ranking of the magnetic orders.", "The ground state's moments on neptunium are the spins alone, without the orbital moments that spin–orbit coupling brings. The real moments on neptunium, and their order, may be quite different, or they may vanish.", "r²SCAN puts the filled 5f levels of neptunium too high and the empty ones too low, so the real gap may be much wider than r²SCAN's, as it was by 1.5 to 2 eV in our tests of three dioxides.", "With spin–orbit coupling a gap in r²SCAN+rVV10 is usually too narrow, so it needn't be nearer the real one than the gap without.", "r²SCAN+rVV10 can choose the wrong magnetic order, or give one to a crystal that really has none."], "caution": "Some of these results are doubtful; see the notes after them.", "values": {"exfoliation_energy_meV_per_Å2": null, "layer_band_gap_eV": null, "layer_spacing_in_the_crystal_Å": 8.92, "shortest_contact_between_layers_Å": 4.21}, "structure": {"free_layer": {"layer_group_in_its_standard_setting": "p2_1/m11", "cell": {"a": 4.002, "b": 7.997, "gamma": 90.0}, "columns": ["element", "x", "y", "height_Å", "moment_within_its_sphere_μB"], "atoms": [["Np", 0.25, 0.373, -1.227, 3.33], ["Np", 0.25, 0.873, -1.227, -3.33], ["Np", 0.75, 0.127, 1.227, 3.33], ["Np", 0.75, 0.627, 1.227, -3.33], ["O", 0.25, 0.1249, -0.004, -0.02], ["O", 0.25, 0.6249, -0.004, 0.02], ["O", 0.75, 0.3751, 0.004, -0.02], ["O", 0.75, 0.8751, 0.004, 0.02], ["I", 0.75, 0.123, -3.075, 0.0], ["I", 0.75, 0.623, -3.075, 0.0], ["I", 0.25, 0.377, 3.075, 0.0], ["I", 0.25, 0.877, 3.075, 0.0]], "relaxed_in": "r²SCAN+rVV10"}, "bulk_crystal": {"origin_choice": 2, "cell": {"a": 4.08, "c": 8.918}, "sites": [["Np", "2c", 0.25, 0.25, 0.127], ["O", "2a", 0.75, 0.25, 0], ["I", "2c", 0.25, 0.25, 0.6717]], "relaxed_in": "r²SCAN+rVV10", "starting_structure": "a measured one from the Crystallography Open Database"}}, "ground_state": {"method": "r²SCAN+rVV10", "program": "dft", "energy_above_hull_meV_per_atom": 0, "magnetic_order": "antiferromagnetic", "kind_of_order_is_decided_in_this_method": false}, "notes_on_the_results": {"notes": ["The f electrons of the free layer may have filled other orbitals than in the crystal, since its energy falls unusually far as it relaxes. So the relaxed layer's figures are unreliable, and none is given as a value. Its structure is given as its runs left it.", "The layer's gap comes out indirect, with its valence top at a point near k = (0.31, 0.5) and its conduction bottom at Γ, but by under 0.1 eV, too little for the method to settle.", "In HSE06, by the DFT code, at the same positions and without spin–orbit coupling, the layer's gap is 2.99 eV. That is from a start with the d or f orbitals filled another way, which ends 22 meV per atom below the usual start, with no atom moved. The crystal's gap in HSE06 is 2.82 eV.", "In the DFT code's r²SCAN+rVV10, the layer's gap is 1.25 eV with spin–orbit coupling and 1.38 eV without. The run with the coupling was started with the spins along the layer's normal.", "The cell given is the layer's magnetic one, with 2 times the area of its chemical cell.", "The remaining notes are on the crystal's structure and ground state.", "The magnetic order is undecided, since the states that were compared may fill their orbitals differently.", "In rougher runs, whose k-points may differ, another magnetic order has nearly the lowest one's energy, and a gap in r²SCAN+rVV10 that is about 0.3 eV narrower. Relaxing the crystal in its magnetic order failed or led to another order, so its structure is not its own minimum.", "An earlier run with moments ended about 11 meV per atom below the ground state that is given, in a state of the electrons that the final runs didn't find again. So the crystal's energy is probably too high by about that, and the differences between its magnetic orders are in doubt."]}, "run_times": {"this_property": ["r²SCAN+rVV10 single point, 3 runs (12 atoms, 54 k-points, spin-polarised): 41 to 49 s each on 16 vCPUs (AMD EPYC), summing to 2.3 min.", "r²SCAN+rVV10 single point, 2 runs (12 atoms, 18 k-points, spin-polarised, cell with vacuum): 3.6 to 13 min each on 4 vCPUs (AMD EPYC).", "r²SCAN+rVV10 relaxation in a fixed cell, 4 runs (12 atoms, 18 k-points, spin-polarised, cell with vacuum): from 2.5 min (5 steps) to 3.5 min (6 steps) on 16 vCPUs (AMD EPYC), summing to 12 min.", "r²SCAN+rVV10 single point with band energies, 7 runs (12 atoms, spin-polarised, cell with vacuum): from 69 s (15 k-points, bands at 16 k-points) to 2.8 min (18 k-points, bands at 45 k-points) on 16 vCPUs (AMD EPYC), summing to 14 min.", "HSE06 single point with band energies, 3 runs (12 atoms, spin-polarised): from 12 min (45 k-points, bands at 3 k-points) to 36 min (15 k-points, bands at 5 k-points, cell with vacuum) on 16 vCPUs (AMD EPYC), summing to 77 min.", "HSE06 single point with band energies (12 atoms, 15 k-points, bands at 5 k-points, spin-polarised, cell with vacuum): 30 min on 32 vCPUs (AMD EPYC).", "PBEsol+U single point, 4 runs (12 atoms, spin-polarised): from 12 s (8 k-points) to 2.2 min (6 k-points, cell with vacuum) on 4 vCPUs (AMD EPYC), summing to 3.2 min.", "PBEsol+U search for the lowest filling of the orbitals, 2 runs (12 atoms, spin-polarised, light settings): 3.5 min (8 k-points) and 6.2 min (6 k-points, cell with vacuum) on 4 vCPUs.", "r²SCAN+rVV10+SOC single point with band energies, 2 runs (12 atoms, 15 k-points, cell with vacuum): 8.5 min (bands at 16 k-points) and 9.1 min (with a search for the band edges over many further k-points) on 16 vCPUs (AMD EPYC).", "Together these used 51 vCPU-hours."]}}